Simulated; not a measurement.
{"formula": "Rh2FeAl", "space_group": "P4/mmm", "property": "electric field gradients and quadrupole couplings", "method": {"name": "r²SCAN", "program": "dft", "known_error": "In our tests on 74 crystals, none a known magnet or with a U, 83 quadrupole couplings lay typically 10% from the measured ones, but small ones can be far off, and in four salts with nearly degenerate d orbitals Fe's Mössbauer splittings were mostly 1.6 to 3 times too large."}, "notes": ["The gradients are for atoms at rest. Vzz is the tensor's principal value of largest size. A coupling is the size of eQVzz/h, for the isotope's tabulated quadrupole moment Q (Stone, IAEA, INDC(NDS)-0833, 2021).", "The gradients are those of the magnetic state, whose order, uneven filling of the orbitals or slight distortion can give a site a gradient or an asymmetry that the structure's symmetry forbids. Where it makes a site's atoms differ, the largest is given. An NQR line leaves out the hyperfine field of that order, which would split it.", "The remaining notes are on the crystal's structure and ground state.", "r²SCAN puts the magnetic metals Cr, Fe and Co too low in energy beside many of their compounds, so one that has been made can seem unstable, most of all where that element is among its competing phases.", "r²SCAN can give a metal moments that are too large, or that the real one lacks, and can choose the wrong order."], "caution": "Some of these results are doubtful; see the notes after them.", "values": {"sites": {"Rh": {"Vzz_1e21_V_per_m2": 0.05, "asymmetry": 0.0}, "Fe": {"Vzz_1e21_V_per_m2": -0.62, "asymmetry": 0.0}, "Al": {"Vzz_1e21_V_per_m2": -0.43, "asymmetry": 0.0, "Vzz_axis": "along c", "isotope": "27Al", "quadrupole_coupling_size_MHz": 1.51, "highest_NQR_line_MHz": 0.453}}}, "structure": {"cell": {"a": 2.987, "c": 5.965}, "sites": [["Rh", "2g", 0, 0, 0.2521], ["Fe", "1c", 0.5, 0.5, 0], ["Al", "1d", 0.5, 0.5, 0.5]], "relaxed_in": "r²SCAN", "starting_structure": "a calculated one from the Open Quantum Materials Database"}, "ground_state": {"method": "r²SCAN", "program": "dft", "energy_above_hull_meV_per_atom": 20, "magnetic_order": "ferromagnetic"}, "notes_on_the_results": {"notes": ["By Löwdin's projections, Al's p orbital along the axis of Vzz holds 0.86 electrons, and the two across it 0.74 each on average. These counts move charge from anions to cations, so they compare only between sites with like neighbours, and to about 0.03 electron. In our tests an imbalance of under 0.2 electron followed the gradient poorly.", "At Rh and Fe, a coarser mesh of k-points may change the gradient by up to a quarter, or by 0.04 × 10²¹ V/m² where it is small.", "The remaining notes are on the crystal's structure and ground state.", "The crystal lies 20 meV per atom above another structure of this formula, one from the Materials Project in space group Fm-3m."]}, "run_times": {"this_property": ["r²SCAN single point with electric field gradients, 2 runs (4 atoms, spin-polarised): 21 s (7,200 k-points) and 40 s (18,772 k-points) on 16 vCPUs (AMD EPYC).", "r²SCAN single point (4 atoms, 3,872 k-points, spin-polarised): 60 s on 4 vCPUs (Intel Xeon).", "Together these used 20 vCPU-minutes."]}}